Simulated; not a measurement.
{"material": "Ti₃Ga on ZnO(0001)", "family": "contacts to zinc oxide and gallium oxide", "design": {"semiconductor": "ZnO", "face": "(0001)", "contact": "Ti3Ga"}, "name": "Ti₃Ga on ZnO(0001)", "semiconductor": "ZnO", "semiconductor_face": "(0001)", "contact": "Ti3Ga", "contact_structure": "relaxed from COD 1523233", "contact_space_group": "P6_3/mmc", "spin": "none, so any magnetic order is left out", "terminating_element": null, "segregated_element": null, "method": "Periodic cells of alternating semiconductor and contact, each with two interfaces and its own orientation of the contact, which takes the strain. The learned potential PET-MAD chose each cell's endings and arrangement. Our DFT code then relaxed all but the semiconductor's middle in r²SCAN (PAW, 480 eV). A barrier joins r²SCAN's Fermi level to the bulk's HSE06 band edges through the electrostatic potential in that middle, with spin–orbit coupling in the valence edge. It is the named face's, and the interface energy is the mean of that face's and the opposite one's. The interface energy is against the bulk semiconductor and the strained contact, whose strain energy is the learned potential's, at the chemical potentials given, which are in the middle of any range that is left free, and against the pure element for any added atoms. That with no reservoir has each cell at the potentials that favour it least, of those that the two crystals allow. A relaxation has settled once its forces are under 0.12 eV/Å and the next step promises under 0.03 eV, or once they are under 0.35 eV/Å and two steps have gained under 0.03 eV.", "check_against_measurements": {"summary": "This method failed its comparison with measurements on such contacts. Against published electron barriers of 28 contacts on ZnO and β-Ga₂O₃, it was 0.57 eV off (root mean square), and 0.28 eV too low on average. The difference between two contacts was 0.75 eV off, which is worse than the 0.25 eV of predicting none, as it makes barriers vary with the metal far more than measured ones do. Compounds and interface energies are unchecked. That comparison came before the search was made to favour stoichiometric faces, and a rerun of most of its cases was still worse than predicting none. The calculated gaps of ZnO and β-Ga₂O₃ are only 2.50 and 4.19 eV, against a measured 3.35 (as quoted in Allen's thesis, University of Canterbury, 2008) and 4.88 (as quoted by Mock et al., Physical Review B 96, 245205, 2017), so hole barriers are probably too low. So these values are this method's, and aren't known to be a real contact's.", "properties": {}}, "notes": ["on this polar face the barrier is rough, as the potential's slope in the semiconductor's middle is followed in a straight line to the face", "every interface is clean and at 0 K; the search lets the outer 3 to 4 Å of each crystal mix, which for a reactive metal can take up most or all of the contact, as that may be only 11 Å thick", "the search is short and can miss the lowest arrangement, and the barriers have no image lowering or band bending", "the k-mesh is shifted to leave out the zone's centre, so states at a band's very edge aren't sampled; a negative barrier means that the Fermi level lies in the band, and its size is rough", "VASP supplied the band edges' small steps from the k-mesh to the true extrema, and the spin–orbit shift", "in choosing the cells, any more or less O than a stoichiometric face has was priced at whichever end of the semiconductor's range of chemical potentials favours it least", "the search could add or remove outer atoms, so the element that meets the contact needn't be the one that usually ends this face"], "caution": "Some of these results are doubtful; see the notes after them.", "electron_barrier_eV": -0.82, "hole_barrier_eV": 3.32, "hse06_band_gap_eV": 2.5, "interface_energy_J_per_m2": -4.8, "interface_energy_with_no_reservoir_J_per_m2": -1.91, "values_are": "means over the cells", "cells_without_a_result": 0, "barrier_standard_error_eV": 0.27, "barrier_standard_error_is": "from the 0.27 eV by which such a contact's cells usually scatter", "chemical_potentials_against_the_elements_eV": {"Zn": -1.64, "O": -1.64, "Ti": -0.24, "Ga": -0.72}, "cells": [{"contact_face": "(0001)", "contact_strains_percent": [-1.3, -1.3], "area_angstrom2": 27.3, "formula": "Ga4O32Ti19Zn27", "electron_barrier_eV": -0.82, "hole_barrier_eV": 3.32, "interface_energy_J_per_m2": -4.8, "rough_electron_barrier_at_the_opposite_face_eV": -0.14, "k_mesh": [6, 6, 1], "largest_force_eV_per_angstrom": 0.11, "relaxation_settled": true, "thickest_mixed_layer_angstrom": 1.5, "contact_atoms": 23, "contact_atoms_over_3.6_angstrom_from_the_semiconductors": 8, "structure_from_the_learned_potential": {"lattice_angstrom": [[0.0, 5.61, 0.0], [-4.858, -2.805, 0.0], [0.616, -0.938, 38.216]], "species": ["Ga", "Ti", "Ti", "Ti", "O", "O", "O", "Ti", "Ti", "Ti", "Ti", "O", "Zn", "Zn", "Zn", "O", "O", "O", "Zn", "Zn", "Zn", "O", "O", "O", "Zn", "Zn", "Zn", "O", "O", "O", "Zn", "Zn", "Zn", "O", "O", "O", "Zn", "Zn", "Zn", "O", "O", "O", "Zn", "Zn", "Zn", "O", "O", "O", "Zn", "Zn", "Zn", "Zn", "O", "Zn", "Zn", "O", "O", "O", "O", "Zn", "Zn", "Zn", "O", "O", "O", "Ti", "Ti", "O", "Ti", "O", "Ti", "Ti", "Ti", "Ga", "Ga", "Ti", "Ti", "Ti", "Ga", "Ti", "Ti", "Ti"], "cartesian_positions_angstrom": [[-4.74, 0.755, -15.284], [-2.116, -0.636, -14.908], [-4.438, -2.045, -14.937], [-2.133, 2.144, -14.91], [-1.154, 0.753, -13.644], [-3.551, -0.75, -13.503], [-3.559, 2.29, -13.495], [-0.379, 2.272, -12.427], [-2.763, 0.752, -12.387], [-0.32, 4.977, -12.295], [-2.752, 3.575, -12.144], [-1.056, 3.546, -11.137], [-4.462, -1.44, -10.083], [-3.269, 1.779, -10.054], [-1.896, -0.406, -10.042], [-4.84, -0.966, -8.198], [-1.631, -0.903, -8.168], [-3.253, 1.866, -8.118], [-1.592, 2.814, -7.582], [-0.02, 5.602, -7.463], [-3.27, -0.012, -7.459], [-3.243, -0.0, -5.52], [-0.002, -0.001, -5.522], [-1.613, 2.808, -5.599], [-0.017, 1.875, -4.889], [-1.622, 4.657, -4.891], [-3.221, 1.881, -4.897], [0.0, 1.87, -2.929], [-1.619, 4.675, -2.929], [-3.239, 1.87, -2.929], [-3.239, 0.0, -2.296], [0.0, 0.0, -2.296], [-1.619, 2.805, -2.296], [-3.239, 0.0, -0.316], [0.0, 0.0, -0.316], [-1.619, 2.805, -0.316], [0.0, 1.87, 0.316], [-1.619, 4.675, 0.316], [-3.239, 1.87, 0.316], [0.0, 1.87, 2.296], [-1.619, 4.675, 2.296], [-3.239, 1.87, 2.296], [-3.239, 0.0, 2.929], [0.0, 0.0, 2.929], [-1.619, 2.805, 2.929], [-3.244, -0.003, 4.933], [-0.008, -0.0, 4.965], [-1.62, 2.805, 4.93], [-0.004, 1.884, 5.504], [-1.64, 4.662, 5.502], [-3.229, 1.862, 5.486], [-0.01, -0.009, 7.847], [-3.229, 1.87, 7.517], [-1.632, 2.79, 8.168], [-3.242, 0.02, 8.145], [-0.001, 1.884, 7.543], [-1.644, -0.956, 7.54], [-1.561, 2.746, 10.161], [-3.222, 0.027, 10.131], [0.075, 1.804, 10.673], [-1.61, -0.983, 10.719], [-3.104, 1.82, 11.018], [0.037, -0.022, 11.274], [-2.264, -1.126, 12.592], [-2.28, 1.443, 12.881], [-0.846, -0.024, 13.519], [-3.483, 0.009, 13.713], [-0.284, 3.76, 13.969], [-2.222, 3.055, 13.994], [-4.16, -1.807, 14.011], [-4.609, -1.612, 15.988], [-4.755, 1.196, 16.002], [-2.264, -0.102, 16.192], [-2.238, 2.621, 16.474], [-3.925, -0.176, 18.506], [-1.486, 1.245, 18.595], [-3.875, 2.607, 18.544], [-1.511, 4.039, 18.616], [-2.297, 2.629, 20.974], [-4.749, -1.61, 20.84], [-4.743, 1.246, 20.848], [-2.397, -0.179, 20.939]]}, "structure_relaxed_in_r2scan": {"lattice_angstrom": [[0.0, 5.61, 0.0], [-4.858, -2.805, 0.0], [0.573, -0.949, 38.181]], "species": ["Ga", "Ti", "Ti", "Ti", "O", "O", "O", "Ti", "Ti", "Ti", "Ti", "O", "Zn", "Zn", "Zn", "O", "O", "O", "Zn", "Zn", "Zn", "O", "O", "O", "Zn", "Zn", "Zn", "O", "O", "O", "Zn", "Zn", "Zn", "O", "O", "O", "Zn", "Zn", "Zn", "O", "O", "O", "Zn", "Zn", "Zn", "O", "O", "O", "Zn", "Zn", "Zn", "Zn", "O", "Zn", "Zn", "O", "O", "O", "O", "Zn", "Zn", "Zn", "O", "O", "O", "Ti", "Ti", "O", "Ti", "O", "Ti", "Ti", "Ti", "Ga", "Ga", "Ti", "Ti", "Ti", "Ga", "Ti", "Ti", "Ti"], "cartesian_positions_angstrom": [[-4.706, 0.771, -15.214], [-2.086, -0.63, -14.914], [-4.426, -2.022, -14.951], [-2.109, 2.175, -14.925], [-1.137, 0.779, -13.644], [-3.54, -0.74, -13.527], [-3.548, 2.319, -13.513], [-0.355, 2.295, -12.37], [-2.735, 0.763, -12.431], [-0.287, 5.017, -12.23], [-2.74, 3.592, -12.129], [-1.051, 3.524, -11.053], [-4.507, -1.493, -10.058], [-3.32, 1.764, -10.073], [-1.91, -0.388, -10.079], [-4.856, -0.981, -8.184], [-1.655, -0.914, -8.188], [-3.266, 1.842, -8.138], [-1.613, 2.806, -7.601], [-0.038, 5.579, -7.469], [-3.277, -0.03, -7.464], [-3.248, -0.006, -5.518], [-0.007, -0.007, -5.521], [-1.621, 2.804, -5.604], [-0.024, 1.872, -4.898], [-1.627, 4.652, -4.897], [-3.226, 1.876, -4.904], [0.0, 1.87, -2.929], [-1.619, 4.675, -2.929], [-3.239, 1.87, -2.929], [-3.239, 0.0, -2.296], [0.0, 0.0, -2.296], [-1.619, 2.805, -2.296], [-3.239, 0.0, -0.316], [0.0, 0.0, -0.316], [-1.619, 2.805, -0.316], [0.0, 1.87, 0.316], [-1.619, 4.675, 0.316], [-3.239, 1.87, 0.316], [0.0, 1.87, 2.296], [-1.619, 4.675, 2.296], [-3.239, 1.87, 2.296], [-3.239, 0.0, 2.929], [0.0, 0.0, 2.929], [-1.619, 2.805, 2.929], [-3.241, -0.004, 4.918], [-0.006, 0.0, 4.948], [-1.618, 2.804, 4.916], [-0.002, 1.886, 5.519], [-1.638, 4.663, 5.518], [-3.227, 1.862, 5.499], [-0.004, -0.008, 7.9], [-3.231, 1.869, 7.516], [-1.633, 2.793, 8.178], [-3.238, 0.022, 8.165], [-0.0, 1.882, 7.547], [-1.637, -0.95, 7.545], [-1.573, 2.734, 10.172], [-3.237, 0.012, 10.154], [0.06, 1.77, 10.649], [-1.62, -0.996, 10.744], [-3.128, 1.818, 11.006], [0.019, -0.031, 11.318], [-2.264, -1.155, 12.615], [-2.296, 1.442, 12.871], [-0.85, -0.021, 13.531], [-3.473, 0.017, 13.716], [-0.263, 3.776, 13.987], [-2.209, 3.027, 14.014], [-4.2, -1.772, 14.012], [-4.598, -1.608, 16.004], [-4.722, 1.214, 16.035], [-2.246, -0.114, 16.189], [-2.23, 2.634, 16.472], [-3.919, -0.166, 18.512], [-1.496, 1.261, 18.603], [-3.866, 2.628, 18.556], [-1.498, 4.03, 18.624], [-2.289, 2.634, 20.951], [-4.722, -1.598, 20.827], [-4.711, 1.255, 20.849], [-2.374, -0.175, 20.956]]}}], "notes_on_the_results": {"notes": ["in cell 1 one or more of the contact's atoms have at least four O neighbours, as in their oxide, which the mixed layer's thickness can miss; the barrier is that of this reacted interface", "in cell 1 the two interfaces together hold much more O than the semiconductor's formula gives, as the search could add and remove atoms; a real contact with less O to draw on could have another barrier", "at electron barriers under 0.37 eV the Fermi level is inside r²SCAN's own conduction band, whose electrons may hold the barrier up", "in its cell the two crystals have mixed, so the interface isn't abrupt: the barrier there is that of the mixed layer found, and not of the contact's own crystal and face, and the interface energy includes the heat of that reaction, as far as this thin cell and short search let it go", "the search could add or remove atoms at the chemical potentials given, as if from a reservoir, and the interface energy includes what that gained; had the two crystals been their only source, with pure elements left over, the same cells would give −1.91 J/m², or less if those elements reacted in turn"]}, "run_times": ["structure search with the learned potential PET-MAD, 2 runs (82 to 143 atoms): 506 to 774 s each on 16 vCPUs (AMD EPYC).", "r²SCAN relaxation in our DFT code (82 atoms): 359 s on 16 vCPUs (AMD EPYC).", "r²SCAN single point in our DFT code (82 atoms): 285 s on 16 vCPUs (Intel Xeon)."]}